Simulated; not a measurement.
{"formula": "K2PdS2", "space_group": "Immm", "property": "Seebeck coefficient against doping and temperature", "of": {"carriers": "electrons"}, "method": {"name": "Boltzmann equation at a constant relaxation time, on HSE06's bands with spin–orbit coupling, as our own script fitted them to its levels and r²SCAN's", "program": "The DFT code and BoltzTraP2 26.3.1", "known_error": "In our only tests with gaps over 1 eV in r²SCAN, on three oxides and TiCoSb, whose gaps reach 2.2 eV, it fell short of all 14 measured coefficients, typically by a third."}, "notes": ["BoltzTraP2 interpolated the bands from 583 k-points that symmetry leaves distinct, and misses further points near the edges by about 1 meV.", "Each mass is that of one parabolic band with as many electrons and the same conductivity or Seebeck coefficient.", "While one sign of carrier conducts, the coefficient depends on how the relaxation time changes with energy, and not on its length. The second set of values has scattering in proportion to the density of states, which in doped crystals missed measurements by more, nearly always falling short, and sometimes had the wrong sign.", "The highest power factor is sought among the dopings of 10¹⁷ to 10²¹ per cm³ that give the coefficient the carriers' own sign, and leave the Fermi level within 0.5 eV of the gap.", "Doping only moves the Fermi level in the static crystal's bands, which is crude at 10²¹ per cm³. Phonon drag and polarons are left out, and whether the crystal can be so doped or so heated isn't calculated.", "The remaining notes are on the crystal's structure and ground state.", "The gap in r²SCAN is typically 20 to 30% too narrow, by our tests."], "caution": "Some of these results are doubtful; see the notes after them.", "structure": {"cell": {"a": 3.614, "b": 7.143, "c": 9.363}, "sites": [["K", "4i", 0, 0, 0.3085], ["Pd", "2b", 0, 0.5, 0.5], ["S", "4g", 0, 0.2172, 0]], "relaxed_in": "r²SCAN", "starting_structure": "a calculated one from the Materials Project"}, "values": {"net_doping_per_cm3": [1e+18, 1e+19, 1e+20, 1e+21], "seebeck_coefficient_microvolt_per_K": {"300 K": [-630, -432, -235, -61], "600 K": [-694, -496, -298, -108], "900 K": [-731, -533, -335, -141]}, "seebeck_coefficient_with_scattering_by_density_of_states_microvolt_per_K": {"300 K": [-606, -408, -218, -54], "600 K": [-679, -481, -284, -95], "900 K": [-714, -516, -318, -123]}, "seebeck_coefficient_by_axis_microvolt_per_K": {"a": {"300 K": [-631, -433, -236, -62], "600 K": [-696, -497, -299, -110], "900 K": [-733, -535, -337, -144]}, "b": {"300 K": [-630, -432, -235, -60], "600 K": [-693, -495, -297, -106], "900 K": [-728, -530, -331, -136]}, "c": {"300 K": [-552, -354, -156, -5], "600 K": [-614, -416, -218, -44], "900 K": [-659, -461, -264, -91]}}, "conductivity_over_relaxation_time_1e18_per_ohm_m_s": {"300 K": [0.04, 0.4, 4.0, 38], "600 K": [0.039, 0.39, 3.8, 36], "900 K": [0.037, 0.37, 3.7, 35]}, "conductivity_over_relaxation_time_by_axis_1e18_per_ohm_m_s": {"a": {"300 K": [0.075, 0.75, 7.5, 70], "600 K": [0.072, 0.72, 7.2, 68], "900 K": [0.069, 0.69, 6.9, 66]}, "b": {"300 K": [0.045, 0.45, 4.5, 42], "600 K": [0.043, 0.43, 4.3, 40], "900 K": [0.041, 0.41, 4.1, 38]}, "c": {"300 K": [0.0011, 0.01, 0.086, 0.23], "600 K": [0.00053, 0.0053, 0.048, 0.22], "900 K": [0.00035, 0.0035, 0.033, 0.2]}}, "fermi_level_above_the_conduction_band_bottom_eV": {"300 K": [-0.13, -0.07, 0.0, 0.12], "600 K": [-0.3, -0.19, -0.06, 0.12], "900 K": [-0.5, -0.32, -0.13, 0.1]}, "conductivity_mass_in_electron_masses": {"300 K": [0.7, 0.7, 0.7, 0.75], "600 K": [0.73, 0.73, 0.73, 0.78], "900 K": [0.77, 0.77, 0.77, 0.81]}, "seebeck_mass_in_electron_masses": {"300 K": [2.9, 2.9, 2.8, 2.1], "600 K": [2.4, 2.4, 2.3, 2.0], "900 K": [2.1, 2.1, 2.1, 1.9]}, "highest_power_factor_over_relaxation_time_1e10_W_per_m_K2_s": {"300 K": 25, "600 K": 49, "900 K": 71}, "doping_at_that_power_factor_per_cm3": {"300 K": 2e+20, "600 K": 5e+20, "900 K": 7e+20}, "seebeck_coefficient_at_that_power_factor_microvolt_per_K": {"300 K": -165, "600 K": -168, "900 K": -172}, "gap_of_these_bands_eV": 2.24}, "ground_state": {"method": "r²SCAN", "program": "dft", "energy_above_hull_meV_per_atom": 0, "magnetic_order": "none"}, "notes_on_the_results": {"notes": ["The bands are r²SCAN's, corrected by a fit to HSE06's own levels at 78 k-points. Near the edges the fit misses a point that is left out of it by about 9 meV, on average.", "The bands have a gap of 2.24 eV, against a gap of 1.30 eV in r²SCAN with spin–orbit coupling.", "Within 0.3 eV of their bottom, the conduction bands have minima at a point near k = (0.26, 0.5, 0.01) (4 valleys). Here k is in the reciprocal axes of the conventional cell. Near the valence band's top the fit misses one of HSE06's own levels by 36 meV. Valleys with a barrier of under 15 meV between them count as one.", "The values without an axis are for grains of all orientations side by side. It can conduct under 5% as well along c as it does at best, so the coefficient there is of little use.", "The remaining notes are on the crystal's structure and ground state.", "Learned potentials relaxed some other structures of this formula and put them higher, and DFT didn't calculate them, so one may still be lower."]}, "run_times": {"this_property": ["r²SCAN+SOC single point with band energies, 4 runs (5 atoms, 80 k-points): from 8 s (bands at 65 k-points) to 14 s (bands at 264 k-points) on 16 vCPUs (AMD EPYC), summing to 45 s.", "r²SCAN+SOC single point with band energies, 3 runs (5 atoms, 80 k-points): from 11 s (bands at 20 k-points) to 12 s (bands at 42 k-points) on 4 vCPUs, summing to 34 s.", "Gaussian-process model of a hybrid's correction to the bands, 4 runs: 2 s each on 4 vCPUs (AMD EPYC), summing to 8 s.", "HSE06+SOC single point with band energies, 3 runs (5 atoms, 81 k-points, light settings): from 27 s to 37 s (both of those: bands at 18 k-points) on 16 vCPUs (AMD EPYC), summing to 93 s.", "BoltzTraP2, band interpolation and Boltzmann transport (5 atoms, 5 bands, 583 irreducible k-points): 6 s on 4 vCPUs (AMD EPYC).", "BoltzTraP2, band interpolation and search for valleys (5 atoms, 5 bands, 583 irreducible k-points): 5 s on 4 vCPUs (AMD EPYC).", "Together these used 40 vCPU-minutes."]}}